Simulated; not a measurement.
{"film": "amorphous Ga–Zn oxide (Ga:Zn = 1:5)", "defect": "an oxygen vacancy", "series": "Oxygen vacancies in amorphous Ga–Zn oxide (Ga:Zn = 1:5), from site to site", "method": "Plane-wave PAW DFT in our DFT code, at the one k-point (¼, ¼, ¼) and at the film's own fixed lattice. r²SCAN found the structures, with the middle of a smooth cutoff at 330 eV in the searches and then at 540 eV. HSE06, DD-PBE0 and HISS are single points at those structures, at 510 eV. DD-PBE0 has 1/ε∞ = 0.288 of exact exchange, by the film's calculated ε∞, and HISS is a double range-separated hybrid. An even number of electrons was relaxed without spin, and then tested for a lower magnetic state in r²SCAN, but in the hybrids only at saddles with a narrow gap. \"HSE06, relaxed\" is no single point, but has each structure converged again in HSE06. At each charge DFT relaxed starting structures about the site, and for a full shell that stayed there a learned potential proposed more. The lowest form at the site was taken, which needn't be the lowest in the cell. Where hops were searched, it then settled, step by step, into any lower minimum that it reaches with its electrons kept, either over less than 0.2 eV or, if that minimum is no hop away, by a way no higher than its lowest hop. Values are for the settled form unless they say otherwise. A vacancy lies at that O site of the perfect film which is left over when all O are matched to those by the least movement, so it can move while trapped electrons stay on some of the same metals. An ionised one often settles at another site, and its main level then includes that move. Annealing, which wasn't done, would let an ionised one find lower sites and the glass close up further about it, and so raise its levels. A formation energy has the Fermi level at the conduction edge, counts O from ½O₂ and H from ½H₂ at rest, and has Kumagai and Oba's correction for a charge's images. A level (q/q′) is the Fermi level at which those charges tie. Levels are counted from the same method's conduction edge in the perfect cell, with its atoms at rest, so a negative one is in the gap and a positive one in the band. That edge is at Γ, from a 2×2×2 mesh. Electrons that spread over more than a quarter of the atoms are the band's, and give no value. Atoms' shares and charges, lengths and harmonic wavenumbers are r²SCAN's. A free energy adds the ideal gas and three modes for each atom that comes or goes, and no other change in the film's vibrations or edges. To see whether the glass itself had relaxed, each full shell's form was undone, with any missing O put back in the best of up to 25 holes. A form one hop away wasn't, and may include such a gain. It's the end of one of the lowest few hops, and others may end lower. In, Ga and Zn count as bonded to O within 2.65, 2.35 and 2.5 Å, and to H within 2.45, 2.2 and 2.25. A bond to O is broken or made if it passes that by 0.15 Å on both sides. Coordinates are in Å from the O, the vacant site, the H or the middle of two H.", "film's_making": "The film is modelled by 7 cubic, periodic and stoichiometric cells of 150 atoms, with no surface and no hydrogen of their own. A learned potential cooled each from a melt, at 30 K/ps from 1,900 to 700 K, at no pressure. Most compositions were cooled more slowly, but those like this one then tend to crystallise. 1 more of this film's cells was dropped for beginning to crystallise. r²SCAN relaxed the cells to zero pressure, though a cube keeps a shear stress of about 1 GPa, and aged them: it put a vacancy (neutral, and +2) or a proton at each O, or a hydride beside each metal atom, relaxed, undid that and relaxed again, and kept any form that was over 0.04 eV lower with no O–O or metal–metal bond. A wider search can still find lower ones. A sputtered or ALD film isn't made so, and its structure may differ.", "known_errors": "At 34 sites r²SCAN's search was repeated with twice the effort and another seed. Of their 60 forms, 49 kept their energy within 0.05 eV. Seven came out lower, by up to 0.4 eV (about 30% of r²SCAN's gap), and four higher, by up to 0.75. Forms in five compositions were relaxed again in cells eight times as large, in r²SCAN at the lower cutoff and with no new search. Some bare vacancies then gave their electrons to the band, and fell by 0.4 to 1.5 eV (30% of r²SCAN's gap or more), so the small cell can hold forms that a film wouldn't. They were all three neutral ones whose filled level lay within 0.3 eV of the conduction edge, three of 13 from there to 0.7, and seven of nine at +1 within 0.6, but none of 13 deeper forms. With electrons kept at the defect, 39 levels moved by 0.05 eV (root mean square; 4% of that gap), and 81 formation energies by 0.06, but 20 others, in which more than five atoms move over 0.5 Å, by 0.18 (15%). At the same structures, 16 r²SCAN levels differed in VASP by 0.04 eV, and 40 formation energies by 0.07 (root mean squares; 3 and 5% of the gap). From each method's conduction edge, 29 levels lay on average 0.57 eV higher in r²SCAN than in the RPA with G₀W₀'s edge, and 0.40 higher in HSE06 (19 and 14% of G₀W₀'s gap). DD-PBE0's and HISS's differed from the RPA's by 2 and 5% of it (root mean squares), though their gaps are 17% wider. Where the ionised vacancy barely stays at its site, how far it settles depends on the search. ", "lab_check": "We found no measured thermodynamic level or formation energy of this defect in an amorphous film, so those and their trends with composition are unchecked. In crystalline ZnO, each method makes the vacancy deep, with no stable +1 charge, as is observed. Its filled level's depth there was 32% (1.0 eV) less than its absorption peak's energy in HSE06, which misses our bar of 0.8 eV, and 9 to 11% less in DD-PBE0 and HISS. With no bar set, 53 neutral vacancies' filled levels in amorphous InGaZnO₄ were compared with the mean optical depths of states in two sorts of transistor, which were put down to vacancies only by comparison with DFT. On average HSE06's were 17 and 31% too shallow, DD-PBE0's 36 and 13% too deep, and HISS's within 15%. HSE06's gap of amorphous InGaZnO₄ is 21% under measured ones, and DD-PBE0's and HISS's are 8 to 9% over.", "cell": {"atoms": "Ga12 Zn60 O78", "side_Å": 12.41, "film's_density_g/cm³": 5.27}, "site": "cell 3, site 119 (GaZn2), an O that was chosen at random, apart from its cell's others", "that_O_in_the_perfect_film": {"its_metals_(and_how_many_O_each_has)": "Ga at 1.80 Å (4 O), Zn at 1.89 Å (4 O), Zn at 1.98 Å (4 O)", "Bader_charge_e": -1.3, "electron's_potential_energy_over_the_mean_at_O_eV": 0.46, "atoms_within_3.5_Å_xyz": "O 0.00 0.00 0.00; Ga -1.60 0.35 0.75; Zn 0.40 -1.20 -1.41; Zn 1.07 1.66 0.14; O -1.35 0.14 2.59; O 0.44 2.64 -1.39; O -2.12 2.10 0.45; O 1.55 1.91 1.92; O -1.33 -1.74 -2.26; O 1.68 -0.21 -2.68; O -3.08 -0.77 0.26; Zn 0.75 0.63 3.07; O 1.75 -2.64 -1.22"}, "cell's_gap_eV": {"r²SCAN": 1.32, "HSE06": 2.51, "DD-PBE0": 3.58, "HISS": 3.39, "HSE06, relaxed": 2.53}, "calculated_static_permittivity_in_the_correction": 11.1, "charges": [{"charge": "+2", "starting_structures": "26, of which 2 went to another place or bonding", "film's_change": {"furthest_move": "O by 1.67 Å", "move_over_0.5_Å": "3 O and 1 Zn", "bonds_broken": "1 Ga–O and 3 Zn–O", "bonds_made": "1 Ga–O and 1 Zn–O"}, "atoms_within_3.5_Å_xyz": "O -1.27 -0.57 -1.10; Ga -1.75 0.20 0.54; Zn 0.36 -1.34 -1.63; Zn 1.02 2.22 0.22; O -1.12 -0.01 2.28; O -2.04 2.03 0.44; O 0.37 2.59 -1.42; O 1.55 1.88 1.88; Zn 0.75 0.57 3.02; O 1.65 -0.25 -2.70; O 1.74 -2.61 -1.18; O -3.34 -0.85 0.49", "formation_energy_eV": {"r²SCAN": 4.07, "HSE06": 4.5, "DD-PBE0": 5.48, "HISS": 5.49, "HSE06, relaxed": 4.48}, "of_which_the_images'_correction_in_r²SCAN_eV": 0.53, "a_lower_form_one_hop_away": {"hop": "the vacancy moves", "barrier_in_r²SCAN_eV": 1.11, "formation_energy_eV": {"r²SCAN": 3.26, "HSE06": 3.59, "DD-PBE0": 4.56, "HISS": 4.57, "HSE06, relaxed": 3.6}}}, {"charge": "+1", "starting_structures": "2, of which 1 gave electrons to the conduction band", "trapped_electrons": {"of_the_highest_filled_level": "Ga with 3 O has 29% (and gains 0.53 e), Zn with 3 O has 13% (and gains 0.18 e)", "closest_of_those_metals": "Ga–Zn at 3.20 Å, against 3.33 in the perfect film"}, "film's_change": {"furthest_move": "Zn by 0.41 Å"}, "trapped_electrons'_Kohn–Sham_level_eV": {"r²SCAN": -1.19, "HSE06": -1.92, "DD-PBE0": -2.92, "HISS": -2.57}, "formation_energy_eV": {"r²SCAN": 4.42, "HSE06": 4.63, "DD-PBE0": 5.16, "HISS": 5.35}, "of_which_the_images'_correction_in_r²SCAN_eV": 0.16}, {"charge": "0", "starting_structures": "31, of which 8 gave electrons to the conduction band", "trapped_electrons": {"of_the_highest_filled_level": "Ga with 3 O has 22% (and gains 0.78 e), Zn with 3 O has 17% (and gains 0.38 e)", "closest_of_those_metals": "Ga–Zn at 2.60 Å, against 3.33 in the perfect film"}, "film's_change": {"furthest_move": "Ga by 0.37 Å"}, "atoms_within_3.5_Å_xyz": "Ga -1.36 0.20 0.53; Zn 0.24 -0.98 -1.15; Zn 1.00 1.97 0.18; O -1.24 0.09 2.45; O -2.01 1.99 0.41; O 1.55 -0.16 -2.56; O 0.40 2.64 -1.42; O 1.54 1.79 1.88; O -1.33 -1.73 -2.24; O 1.64 -2.49 -1.03; O -3.08 -0.81 0.26; Zn 0.73 0.57 3.09", "trapped_electrons'_Kohn–Sham_level_eV": {"r²SCAN": -1.05, "HSE06": -1.79, "DD-PBE0": -2.75, "HISS": -2.36, "HSE06, relaxed": -1.78}, "formation_energy_eV": {"r²SCAN": 3.68, "HSE06": 3.56, "DD-PBE0": 3.66, "HISS": 4.01, "HSE06, relaxed": 3.56}, "a_lower_form_one_hop_away": {"hop": "the vacancy moves", "barrier_in_r²SCAN_eV": 1.29, "formation_energy_eV": {"r²SCAN": 2.94, "HSE06": 2.79, "DD-PBE0": 2.85, "HISS": 3.1, "HSE06, relaxed": 2.79}}}], "level_(+2/0)_from_the_conduction_edge_eV": {"r²SCAN": -0.19, "HSE06": -0.47, "DD-PBE0": -0.91, "HISS": -0.74, "HSE06, relaxed": -0.46}, "that_level_with_the_lower_forms_one_hop_away_eV": {"r²SCAN": -0.16, "HSE06": -0.4, "DD-PBE0": -0.85, "HISS": -0.73, "HSE06, relaxed": -0.41}, "stable_charge_at_the_conduction_edge,_before_any_hop": {"r²SCAN": "0", "HSE06": "0", "DD-PBE0": "0", "HISS": "0", "HSE06, relaxed": "0"}, "those_methods_agree_on_it": true, "levels_with_every_charge_at_the_chosen_site_eV": {"(+2/+1)": {"r²SCAN": 0.35, "HSE06": 0.13, "DD-PBE0": -0.32, "HISS": -0.15}, "(+1/0)": {"r²SCAN": -0.74, "HSE06": -1.07, "DD-PBE0": -1.5, "HISS": -1.34}}, "correlation_energy_U_there,_the_second_electron's_level_less_the_first's_eV": {"r²SCAN": -1.09, "HSE06": -1.2, "DD-PBE0": -1.18, "HISS": -1.19}, "notes": ["At charge +1, relaxing in HSE06 led to another structure, with a move of 0.5 Å, so that has no value."], "note_on_the_runs": "A run of rough relaxations has up to four, with the time of all and the steps of the longest.", "run_times": ["rough r²SCAN relaxations of a search, in our DFT code, 27 runs (149 to 150 atoms): 62 to 1,493 s each on 4 vCPUs (AMD EPYC, Intel Xeon).", "relaxations with a learned potential, and not DFT, 2 runs (149 atoms): 5 to 6 s each on one shared H100.", "r²SCAN relaxation and single point, in our DFT code, 4 runs (149 to 150 atoms): 157 to 449 s each on 8 vCPUs (AMD EPYC, Intel Xeon).", "single points in HSE06, DD-PBE0, HISS, with the search for lower states, in our DFT code, 4 runs (149 to 150 atoms): 44 to 129 s each on one H100.", "HSE06 relaxation and single point, in our DFT code (149 atoms): 350 s on 16 vCPUs (AMD EPYC).", "HSE06 relaxation and single point, in our DFT code, 3 runs (149 to 150 atoms): 21 to 59 s each on one H100.", "the molecule O₂ in each method, in our DFT code (2 atoms): 270 s on 8 vCPUs (AMD EPYC).", "r²SCAN force constants by finite differences, in our DFT code (150 atoms): 185 s on 8 vCPUs (Intel Xeon).", "single points in r²SCAN, HSE06, DD-PBE0, HISS, with the search for lower states, in our DFT code (150 atoms): 154 s on one H100.", "single points in HSE06, with the search for lower states, in our DFT code (150 atoms): 33 s on one H100."]}